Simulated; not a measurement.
{"formula": "PtSbSe", "space_group": "P2_13", "property": "band gap", "method": {"name": "HSE06, without phonons or spin–orbit coupling, but for the values that name the coupling", "program": "dft", "known_error": "In our tests HSE06 closed several narrow gaps, of up to 0.3 eV, and an optical one of 0.75 eV. A zero can also be false where the real crystal has a lower symmetry."}, "notes": ["The calculation keeps the crystal's symmetry, so it could miss a gap that needs orbitals or charges to order, or atoms to pair."], "values": {"band_gap_eV": 0.0, "band_gap_with_spin_orbit_eV": 0.0}, "structure": {"cell": {"a": 6.39}, "sites": [["Pt", "4a", 0.0002, 0.0002, 0.0002], ["Sb", "4a", 0.6234, 0.6234, 0.6234], ["Se", "4a", 0.3815, 0.3815, 0.3815]], "relaxed_in": "r²SCAN", "starting_structure": "a calculated one from the Materials Project"}, "ground_state": {"method": "r²SCAN", "program": "dft", "energy_above_hull_meV_per_atom": 22, "band_gap_eV": 0.0, "band_gap_with_spin_orbit_eV": 0.0, "magnetic_order": "none"}, "notes_on_the_results": {"notes": ["When HSE06 is made self-consistent with spin–orbit coupling, there is still no gap."]}, "run_times": {"this_property": ["HSE06 single point with band energies (12 atoms, 54 k-points, bands at 2 k-points): 53 s on 16 vCPUs (AMD EPYC).", "HSE06 single point (12 atoms, 54 k-points): 36 s on 16 vCPUs (AMD EPYC).", "r²SCAN+SOC single point with band energies (12 atoms, 108 k-points, with a search for the band edges over many further k-points): 52 s on 16 vCPUs (AMD EPYC).", "HSE06+SOC single point with band energies (12 atoms, 54 k-points, bands at 2 k-points): 4.6 min on 32 vCPUs (AMD EPYC).", "Together these used 3.1 vCPU-hours."]}}